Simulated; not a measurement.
{"material": "amorphous Lu₀.₇Si₀.₃O₁.₆₅ on InGaAs₂", "family": "amorphous insulators on silicon, germanium and other cubic channels", "design": {"channel": "InGaAs2", "host": "Lu", "guest": "Si", "share": 0.3, "nitrogen": 0}, "what": "band alignment of amorphous Lu₀.₇Si₀.₃O₁.₆₅ and InGaAs₂(001), as the mean of 10 stacks", "method": "A stack is periodic, with two abrupt interfaces on InGaAs₂(001), and has no native oxide, interlayer, hydrogen or fixed charge. Both of the channel's faces end in Ga and In. The insulator has just enough extra anions to take the electrons of the faces' cut bonds. The channel is an unstrained, ordered cell of eight atoms, and not a random alloy. The insulator was melted and quenched between the faces by the learned potential PET-MAD, with every mass set to 25 u, under restraints that keep the channel whole, its back bonds free of anions, the anions apart and the film unpolarised. Then r²SCAN relaxed it for up to about eight steps at one k-point, with the channel's inner planes held, and lined up the two sides by the potentials at their atoms. The insulator's edges are medians over 6 cells of the glass alone, which PET-MAD quenched and r²SCAN relaxed. They are from PBE0 with 1/ε∞ of exact exchange, in one snapshot of PET-MAD's zero-point and 300 K vibrations. The channel's edges are HSE06's at r²SCAN's lattice, with the valence edge raised as spin–orbit coupling raises r²SCAN's. The code is our DFT code, but for the channel's lattice and spin–orbit shift and the glass's ε∞, which are VASP's. The optical permittivity is from r²SCAN in VASP.", "check_against_measurements": {"summary": "This method failed its check, against internal photoemission from one group on 12 channels and photoemission from seven groups on silicon. Between channels, a change in the insulator's conduction edge over the channel's valence edge was 0.68 eV off (root mean square), where 0.5 was allowed and predicting no change gives 0.70. A change of insulator was 0.69 eV off for electrons, against 0.64, and 0.87 for holes, against 0.92. Without silica, both were about twice as far off as predicting no change. Against internal photoemission, the conduction edges of insulators other than silica lay 0.5 eV too low on silicon, on average, and 0.5 eV too high on germanium. Barriers for holes were 0.7 eV too high on average, and Al₂O₃'s and HfO₂'s on silicon 0.9 to 2.3 eV too high. Nine of the alloy channels weren't compared, SiGe among them. The channel's gap, which the barrier for electrons subtracts, is unchecked, as are the density, the permittivity and the bonds.", "properties": {}}, "caveats": ["The potential feels no long-range field, and it sets where the ions near the interface end up, and so the interface's dipole. Melting eight pairs again in r²SCAN moved their mean barriers by up to 0.7 eV, and the standard errors leave that out.", "A stack has a gap if r²SCAN gives it over 0.3 eV at its one k-point. The others are averaged in, and the mean is unsound if they are the majority.", "By our own rule, a cell is partly crystallised if its cations' strongest Bragg peak is over half a perfect crystal's. Glassy ones have 0.15 to 0.4 of it, and some lie between.", "The hybrid's gaps of these glasses can miss those of real films by about 2 eV either way. Silica's is 9.9 eV against a measured 8.9 (Afanas'ev and Stesmans, 2000)."], "percent_of_stacks_with_a_gap": 100.0, "channel_gap_ev": 0.52, "values": {"electron_barrier_ev": 3.124, "hole_barrier_ev": 2.944, "insulator_gap_ev": 6.589, "density_g_cm3": 7.201, "optical_permittivity": 3.179}, "standard_errors_of_sampling": {"electron_barrier_ev": 0.099, "hole_barrier_ev": 0.091, "insulator_gap_ev": 0.098, "density_g_cm3": 0.074, "optical_permittivity": 0.028}, "standard_deviation_between_stacks_ev": 0.198, "with_the_glass_edges_from": {"r2scan": {"electron_barrier_ev": 2.349, "hole_barrier_ev": 1.396}, "hse06": {"electron_barrier_ev": 2.666, "hole_barrier_ev": 2.289}, "dielectric_dependent_pbe0_at_rest": {"electron_barrier_ev": 3.212, "hole_barrier_ev": 3.093}}, "partly_crystallised_but_counted_with_the_rest": {"stacks": "0 of 10", "cells_of_the_glass": "0 of 6"}, "definitions": "The barrier for holes is the channel's valence edge less the insulator's, and that for electrons is the insulator's conduction edge less the channel's. By our own rule, the glass's valence edge passes over one filled level for every 20 anions, which in oxides usually puts it 0.2 to 0.7 eV under the highest, and with nitrogen can put it further. Its conduction edge passes over up to as many empty levels that are spread over fewer than ten atoms.", "run_times": ["r²SCAN and HSE06 on the channel's crystal in our DFT code (8 atoms): 279 s on 16 vCPUs (AMD EPYC).", "melt, quench and vibrations of the glass with PET-MAD, 6 runs (106 atoms): 915 to 2,769 s each on 4 vCPUs (AMD EPYC, Intel Xeon).", "r²SCAN relaxation of the glass in our DFT code, 6 runs (106 atoms): 252 to 762 s each on 16 vCPUs (AMD EPYC, Intel Xeon).", "levels of the glass in our DFT code, once with HSE06 and twice with dielectric-dependent PBE0, 6 runs (106 atoms): 599 to 794 s each on 16 vCPUs (Intel Xeon).", "melt and quench of the insulator on the channel with PET-MAD, 10 runs (243 atoms): 1,129 to 1,795 s each on 16 vCPUs (AMD EPYC).", "r²SCAN relaxation of the stack in our DFT code, 10 runs (243 atoms): 319 to 758 s each on 16 vCPUs (AMD EPYC, Intel Xeon)."]}